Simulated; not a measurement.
{"formula": "Cu2Ta3S6", "space_group": "Cmc2_1", "property": "Bader charges", "method": {"name": "r²SCAN, with Bader's analysis of the density", "program": "our DFT code", "known_error": "In our tests on over 100 crystals, our DFT code's and VASP's mean charges of an element differed by 0.01 e in the median, and by about 0.3 e at most, in perchlorates, where our DFT code's match a calculation with all the electrons."}, "notes": ["A Bader charge is not an oxidation state: in a salt it's usually smaller, and in an alloy it also counts how the atoms share the space.", "Our own script averages the atoms' charges, and gives any maximum of the density on a bond between two like atoms of a non-metal or metalloid to those atoms.", "Electrons between the atoms, as in an electride, count as an atom's unless the density has a maximum there.", "The values leave out spin–orbit coupling."], "values": {"mean_charges_e": {"Cu": 0.55, "Ta": 1.68, "S": -1.02}, "mean_basin_volumes_Å3": {"Cu": 13.4, "Ta": 13.2, "S": 20.7}}, "structure": {"cell": {"a": 3.361, "b": 17.438, "c": 13.007}, "sites": [["Cu", "4a", 0, 0.0534, 0], ["Cu", "4a", 0, 0.2793, 0.073], ["Ta", "4a", 0, 0.0564, 0.7863], ["Ta", "4a", 0, 0.2784, 0.2868], ["Ta", "4a", 0, 0.3904, 0.7867], ["S", "4a", 0, 0.0547, 0.1683], ["S", "4a", 0, 0.0573, 0.4059], ["S", "4a", 0, 0.2782, 0.9041], ["S", "4a", 0, 0.2805, 0.6665], ["S", "4a", 0, 0.3859, 0.4082], ["S", "4a", 0, 0.3913, 0.1666]], "relaxed_in": "r²SCAN", "starting_structure": "a calculated one from the Materials Project"}, "ground_state": {"method": "r²SCAN", "program": "our DFT code", "energy_above_hull_meV_per_atom": 0, "magnetic_order": "none"}, "run_times": {"this_property": ["Our DFT code, r²SCAN single point with Bader charges (22 atoms, 240 k-points): 39 s on 16 vCPUs (AMD EPYC)."]}}